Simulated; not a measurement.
{"formula": "MgAlO(AsO4)", "space_group": "C2/c", "property": "elastic stiffness", "method": {"name": "r²SCAN, from the stresses under small strains with the atoms relaxed, at 0 K", "program": "dft", "known_error": "In our tests of r²SCAN on semiconductors and insulators without moments, the bulk modulus was typically 6% from the measured one (167 crystals), and the shear modulus 4%, mostly too high (57)."}, "notes": ["The remaining notes are on the crystal's structure and ground state.", "The gap in r²SCAN is typically 20 to 30% too narrow, by our tests."], "caution": "Some of these results are doubtful; see the notes after them.", "values": {"bulk_modulus_GPa": null, "shear_modulus_GPa": null, "young_modulus_GPa": null, "poisson_ratio": null, "elastically_stable": null, "elastic_constants_GPa": null, "density_g_per_cm3": 3.82}, "structure": {"cell": {"a": 7.261, "b": 8.125, "c": 6.844, "beta": 117.35}, "sites": [["Mg", "4e", 0, 0.298, 0.25], ["Al", "4a", 0, 0, 0], ["As", "4e", 0, 0.6388, 0.25], ["O", "4e", 0, 0.0611, 0.25], ["O", "8f", 0.0101, 0.2426, 0.5528], ["O", "8f", 0.1939, 0.4988, 0.3536]], "relaxed_in": "r²SCAN", "starting_structure": "a calculated one from the Alexandria database"}, "ground_state": {"method": "r²SCAN", "program": "dft", "energy_above_hull_meV_per_atom": 54, "magnetic_order": "none"}, "notes_on_the_results": {"notes": ["A strain of about 1% moves atoms by up to 0.50 Å, and that cell ends about 6 meV per atom below the relaxed crystal. So the crystal is unstable, or only a small barrier keeps it from a lower structure, and there are no reliable elastic constants. Atoms of the site O2, counting that element's sites in the structure's order, move furthest, one of them roughly along [201], under the strain ε₂ = −1%, ε₄ = +1.5% (x along a and y in the plane of a and b).", "A linear fit to the stresses all the same gives, in GPa, C₁₁ = 178, C₁₂ = 78.9, C₁₃ = 106, C₂₂ = 209, C₂₃ = 106, C₃₃ = 280, C₄₄ = 72.9, C₅₅ = 84.6, C₆₆ = 76.0, C₁₅ = 3.0, C₂₅ = −15.6, C₃₅ = −50.3, C₄₆ = −5.9 (atoms relaxed under strains of about 1%, x along a and y in the plane of a and b). Hill's mean of those gives a bulk modulus of 134 GPa and a shear modulus of 68.6 GPa. These numbers may be far off, and don't count as results.", "That fit includes the lower structure's stress, so its numbers aren't this crystal's."]}, "run_times": {"this_property": ["r²SCAN relaxation in a fixed cell for the elastic constants, 8 runs (16 atoms, 120 k-points): from 9 s (4 steps) to 41 s (10 steps) on 16 vCPUs (AMD EPYC), summing to 2.9 min."]}}